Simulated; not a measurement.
{"formula": "K4SnO4", "space_group": "P-1", "property": "elastic stiffness", "method": {"name": "r²SCAN, from the stresses under strains of about 1% with the atoms relaxed, at 0 K", "program": "dft", "known_error": "In our tests of r²SCAN on semiconductors and insulators without moments, the bulk modulus was typically 6% from the measured one (167 crystals), and the shear modulus 4%, mostly too high (57)."}, "notes": ["The constants are the independent ones, in Voigt's notation, with x along a and y in the plane of a and b.", "The first three moduli are a polycrystal's, as Hill's means of Reuss's and Voigt's bounds, and they give the sound speeds and the Debye temperature. The hydrostatic bulk modulus is a single crystal's, in the limit of zero pressure. The minimum conductivity is Cahill's estimate of what vibrations alone would carry in the same solid fully disordered, at high temperature, and isn't the crystal's.", "An elastically stable crystal can still have unstable vibrations.", "The values leave out spin–orbit coupling.", "The remaining notes are on the crystal's structure and ground state.", "The gap in r²SCAN is typically 20 to 30% too narrow, by our tests."], "structure": {"cell": {"a": 6.502, "b": 6.516, "c": 9.736, "alpha": 71.77, "beta": 79.76, "gamma": 67.15}, "sites": [["K", "2i", 0.2224, 0.4604, 0.1157], ["K", "2i", 0.2417, 0.2622, 0.5258], ["K", "2i", 0.2573, 0.9129, 0.3314], ["K", "2i", 0.2746, 0.0112, 0.9409], ["Sn", "2i", 0.2785, 0.6549, 0.7467], ["O", "2i", 0.0327, 0.7964, 0.8787], ["O", "2i", 0.1324, 0.66, 0.585], ["O", "2i", 0.4641, 0.3419, 0.8544], ["O", "2i", 0.4679, 0.8468, 0.6921]], "relaxed_in": "r²SCAN", "starting_structure": "a measured one from the Crystallography Open Database"}, "values": {"bulk_modulus_GPa": 38.5, "shear_modulus_GPa": 15.6, "young_modulus_GPa": 41.3, "poisson_ratio": 0.32, "elastically_stable": true, "elastic_constants_GPa": {"C11": 67.0, "C12": 26.2, "C13": 26.9, "C22": 63.1, "C23": 31.6, "C33": 53.1, "C44": 15.3, "C55": 16.7, "C66": 17.3, "C14": -3.2, "C15": 5.3, "C16": -0.3, "C24": 3.1, "C25": 4.4, "C26": 1.2, "C34": -5.9, "C35": 1.5, "C36": 1.6, "C45": -1.9, "C46": 1.1, "C56": -0.3}, "density_g_per_cm3": 3.13, "hydrostatic_bulk_modulus_GPa": 37.8, "bulk_modulus_bounds_GPa": [37.8, 39.2], "shear_modulus_bounds_GPa": [14.8, 16.4], "universal_anisotropy_index": 0.57, "bulk_over_shear_modulus": 2.46, "young_moduli_along_x_y_z_GPa": [50.0, 38.6, 30.7], "linear_compressibilities_along_x_y_z_per_TPa": [8.31, 7.03, 11.1], "longitudinal_sound_speed_km_per_s": 4.36, "transverse_sound_speed_km_per_s": 2.24, "mean_sound_speed_km_per_s": 2.51, "debye_temperature_K": 275, "minimum_lattice_thermal_conductivity_W_per_m_K": 0.67}, "measured": ["Measured: density 3.12 g/cm³."], "ground_state": {"method": "r²SCAN", "program": "dft", "energy_above_hull_meV_per_atom": 0, "magnetic_order": "none"}, "run_times": {"this_property": ["r²SCAN relaxation in a fixed cell for the elastic constants, 8 runs (18 atoms, 60 k-points): from 13 s to 24 s (both of those: 4 steps) on 16 vCPUs, summing to 2.5 min.", "r²SCAN relaxation in a fixed cell for the elastic constants, 4 runs (18 atoms, 60 k-points): from 34 s (4 steps) to 1.8 min (5 steps) on 4 vCPUs, summing to 4.0 min.", "r²SCAN relaxation in a fixed cell for the elastic constants (18 atoms, 60 k-points, 3 steps): 3 s on one H100 GPU.", "Together these used 56 vCPU-minutes and 3 s of an H100."]}}